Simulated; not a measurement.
{"formula": "Er2CdS4", "space_group": "Fd-3m", "property": "electric field gradients and quadrupole couplings", "method": {"name": "r²SCAN", "program": "our DFT code", "known_error": "In our tests on 74 crystals, 83 quadrupole couplings of various elements lay typically 10% from the measured ones, and within 25% four times in five, though small ones can be far off."}, "notes": ["The gradients are for atoms at rest. Vzz is the tensor's principal value of largest size. A coupling is the size of eQVzz/h, for the isotope's tabulated quadrupole moment Q (Stone, IAEA, INDC(NDS)-0833, 2021).", "Any hyperfine field from the 4f moments of Er is left out.", "The remaining notes are on the crystal's structure and ground state.", "Er is calculated as trivalent, with its 4f electrons held in the core, so their moment and levels are left out. Its PAW file is pslibrary's, regenerated with an added f projector that was set by agreement with VASP.", "The gap in r²SCAN is typically 20 to 30% too narrow, by our tests."], "caution": "The crystal's structure or ground state is in some doubt; see the notes after the results.", "values": {"sites": {"Er": {"Vzz_1e21_V_per_m2": null}, "Cd": {"Vzz_1e21_V_per_m2": 0.0}, "S": {"Vzz_1e21_V_per_m2": 5.67, "asymmetry": 0.0, "Vzz_axis": "along ⟨111⟩ (towards a neighbouring Cd)", "isotope": "33S", "quadrupole_coupling_size_MHz": 9.52, "highest_NQR_line_MHz": 4.76}}}, "structure": {"origin_choice": 2, "cell": {"a": 11.155}, "sites": [["Er", "16c", 0, 0, 0], ["Cd", "8b", 0.375, 0.375, 0.375], ["S", "32e", 0.2425, 0.2425, 0.2425]], "relaxed_in": "r²SCAN", "starting_structure": "a measured one from the Crystallography Open Database"}, "ground_state": {"method": "r²SCAN", "program": "our DFT code", "energy_above_hull_meV_per_atom": 0, "magnetic_order_without_4f_moments": "none"}, "notes_on_the_results": {"notes": ["In 10²¹ V/m², Vzz comes out as −0.87 (asymmetry 0.00) at Er. That isn't given as a value, since the 4f electrons are frozen as a round shell, which leaves out their own gradient.", "Among the atoms of S, Vzz lies along 4 different directions.", "By Löwdin's projections, S's p orbital along the axis of Vzz holds 1.61 electrons, and the two across it 1.66 each on average. These counts move charge from anions to cations, so they compare only between sites with like neighbours, and to about 0.03 electron. In our tests an imbalance of under 0.2 electron followed the gradient poorly.", "The remaining notes are on the crystal's structure and ground state.", "Learned potentials relaxed some other structures of this formula and put them higher, and DFT didn't calculate them, so one may still be lower."]}, "run_times": {"this_property": ["Our DFT code, r²SCAN single point with electric field gradients (14 atoms, 5×5×5 k-mesh): 6 s on 4 vCPUs (AMD EPYC).", "Our DFT code, r²SCAN single point (14 atoms, 5×5×5 k-mesh): 10 s on 4 vCPUs (AMD EPYC).", "Together these used 64 vCPU-seconds."]}}